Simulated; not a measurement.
{"step": "CHOH* → HCO* + H*", "face": "η₂-CuAl(001)", "about": "Part of a network of reactions for the thermal atomic layer deposition of CuAl on itself. The slab was cut from the crystal at rev-vdW-DF2's lattice (a = 12.064, b = 4.085, c = 6.914 Å), and is 11.3 Å thick, with its lowest 70% of atoms held and Al and Cu outermost. That cell is monoclinic, with β = 124.9°. In rev-vdW-DF2 it had the lowest surface energy of 43 endings of 6 low-index faces that aren't polar, each in its smallest cell, at chemical potentials midway between those of the film's equilibria with its two neighbouring solids. In rev-vdW-DF2's tests of this slab with Cl, CO and an adatom, a finer k-mesh than the energies' moved an energy of adsorption by up to 0.02 eV (1.6%), a wider cell (where the site was the same) by 0.01 eV (1.1%), and more held layers by 0.05 eV (3.6%), where the percentages are of those energies' mean size. The film is taken to be this form of the crystal, though it may grow in another, or be amorphous.", "method": "Plane-wave PAW DFT in our DFT code. rev-vdW-DF2 made the structures and vibrations, from starts that learned potentials proposed, and r²SCAN+rVV10, optB88-vdW and RPBE are single points on those structures. optB88-vdW is close kin to rev-vdW-DF2, so their agreement shows little, and RPBE has no dispersion, so it binds large fragments too weakly. A star marks what is adsorbed. Each fragment is alone in its cell on a clean face, where a film that grows is crowded and rough. Energies are electronic, with no zero-point energy unless they say so. The slab is Al60Cu55, with its lowest 80 atoms held, in a cell of 1.23 nm² by 27.5 Å, with a dipole correction. Its k-mesh is 2×2 shifted for structures and 3×3 shifted for energies, which are extrapolated from a Gaussian smearing of 0.2 eV. Each energy had a search for lower electronic states. rev-vdW-DF2's also tested for a magnet, and the other methods have spin only where it found one. Wavenumbers are with the slab held still, so by the reduced mass the stretch of a bond to one of its atoms is too low, by up to about half where that atom is much the lighter. Reactants and products are each at their lowest found, and apart, from runs that aren't among those timed here. Atoms count as bonded within 1.22 times the sum of their covalent radii plus 0.1 Å, and hollows of different stacking aren't told apart.", "search": "The learned potential PET-MAD began 18 scans and 40 guesses with the bonds half made, and refined the lowest, which it also tried at 24 other places. Another learned potential climbed from 32 copies of the lowest tops. DFT tried 2 of the lowest paths, and a lower one may exist. Moves between sites and conformers are taken to be faster than the step. One calculator jumped between all these structures, which is the likely cause of any warning on its trajectory's energy.", "known_errors": ["Against 15 barriers of small molecules on Ru, Rh, Ir and NiAl, derived from measurements (three are those of functionals that match molecular beams, one of them RPBE), the mean absolute error was 0.41 eV (46% of the mean size) in rev-vdW-DF2, 0.50 (55%) in r²SCAN+rVV10, 0.35 (39%) in optB88-vdW and 0.16 (18%) in RPBE. On average rev-vdW-DF2 put the 7 from the gas 0.56 eV (77%) too low, the 5 splittings on the surface 0.29 eV (31%) too low and the 3 recombinations 0.28 eV (22%) too high. In rev-vdW-DF2, 29 differences between them of over 0.2 eV (0.87 on average) were 58% off, and 86% had the right sign. So rev-vdW-DF2 missed our pass mark (0.2 eV and 25%, with differences under 50% off and 85% right in sign). RPBE met it. Trends between faces are barely tested. No measured case had a halogen, a precursor or a large ligand, or was on Mo or a silicide.", "A random 162 steps were searched again on PET-MAD alone, about three times as hard and from another seed. In rev-vdW-DF2 its top was over 0.1 eV lower (about 14% of a typical barrier) in 24, and that much higher in 11. Only 10 of the lower ones were converged saddles that lead to the products, and those were at most 0.5 eV lower.", "As a test of the program alone, VASP made r²SCAN+rVV10 single points on the same structures for 1099 steps of smaller fragments without spin. Its barriers differed from our DFT code's by a mean 0.004 eV (0.6% of their mean size), and by at most 0.03."], "outcome": "The top is a saddle that was converged on DFT's forces, with a negative curvature along its mode. DFT relaxations from its two sides gave the structures before and after it. Those could stop at 0.05 eV/Å, so either may be a shelf and no true minimum.", "top_above_the_reactants_eV": {"rev-vdW-DF2": 0.61, "r²SCAN+rVV10": 0.73, "optB88-vdW": 0.63, "RPBE": 0.67, "range": "0.12 eV, 18% of their mean size (0.12 eV without RPBE)"}, "reaction_energy_eV": {"rev-vdW-DF2": -0.54, "r²SCAN+rVV10": -0.54, "optB88-vdW": -0.62, "RPBE": -0.6, "range": "0.08 eV, 14% of their mean size (0.08 eV without RPBE)", "signs": "agree"}, "rates": {"about": "By transition-state theory, at kT/h over the highest in free energy of the top and the two sides, with no tunnelling, diffusion or count of equivalent paths. Where two fragments meet, a constant is per site, and is to be multiplied by both coverages. The adsorbate's atoms vibrate harmonically on a rigid slab, with imaginary modes and those under 50 cm⁻¹ raised to that, which understates the entropy of what is loosely bound.", "°C": [200, 300, 400], "forward": {"rev-vdW-DF2_zero_point_change_to_the_top_eV": -0.18, "rev-vdW-DF2_prefactor_over_the_top_at_300_°C_per_s": "5.1e+12", "log10_rate_constant_per_s": {"rev-vdW-DF2": [8.0, 8.9, 9.5], "r²SCAN+rVV10": [6.8, 7.8, 8.6], "optB88-vdW": [7.8, 8.7, 9.3], "RPBE": [7.4, 8.4, 9.1], "range": [1.2, 1.1, 0.9], "range_without_RPBE": [1.2, 1.1, 0.9]}}, "backward": {"rev-vdW-DF2_zero_point_change_to_the_top_eV": -0.05, "rev-vdW-DF2_prefactor_over_the_top_at_300_°C_per_s": "2.1e+12", "log10_rate_constant_per_s": {"rev-vdW-DF2": [0.5, 2.6, 4.0], "r²SCAN+rVV10": [-0.7, 1.6, 3.2], "optB88-vdW": [-0.5, 1.7, 3.3], "RPBE": [-0.7, 1.6, 3.2], "range": [1.2, 1.0, 0.8], "range_without_RPBE": [1.2, 1.0, 0.8]}}}, "in_rev-vdW-DF2": {"apart": {"CHOH*": "C to 2 Al; O to 1 Al", "HCO*": "C to 1 Al; O to 1 Al", "H*": "H to 1 Al"}, "along_the_path": {"before": {"eV_against_the_top_on_the_structures_mesh": -0.64, "parting_O3–H4_Å": 0.98, "bonded": "C to 2 Al; O to 1 Al"}, "top": {"eV_against_the_top_on_the_structures_mesh": 0.0, "parting_O3–H4_Å": 1.35, "bonded": "C to 2 Al; O to 1 Al; H to 1 Al and 1 Cu"}, "after": {"eV_against_the_top_on_the_structures_mesh": -0.6, "parting_O3–H4_Å": 2.96, "bonded": "C to 2 Al; O to 1 Al; H to 1 Al and 1 Cu"}}, "at_the_top": {"bonds_to_the_slab_Å": {"C1–Al(s)": [2.02, 2.15], "O3–Al(s)": [1.9], "H4–Cu(s)": [1.74], "H4–Al(s)": [2.0]}, "own_bonds_Å": {"C1–H2": 1.1, "C1–O3": 1.45}, "bader_charge_e": -1.78, "bader_charges_e": {"C1": -0.74, "H2": 0.02, "O3": -1.16, "H4": 0.1}, "work_function_eV": {"clean": 4.09, "with_it": 4.33}, "d_band_centre_of_the_bonded_atoms_when_clean_eV": -3.45, "largest_move_of_a_slab_atom_Å": 0.6, "wavenumbers_cm-1": "1160i 266 290 367 422 497 735 841 903 1038 1196 2937", "structure_Å": "C1 0.00 0.00 1.53; H2 -0.21 0.41 2.53; O3 0.58 -1.32 1.71; H4 -0.41 -2.15 1.31; Al(s) 1.00 1.13 0.19; Al(s) -1.77 -0.25 0.35; Al(s) 1.25 -2.25 0.20; Cu(s) -1.22 -2.68 -0.13"}}, "run_times": ["a search for a fragment's poses with the learned potential PET-MAD (119 atoms): 193 s on 16 vCPUs (Intel Xeon).", "a search for a step's saddles with the learned potential PET-MAD (119 atoms): 1,542 s on 16 vCPUs (AMD EPYC).", "rev-vdW-DF2 search for a saddle and its ends in our DFT code, with the learned potential PET-MAD choosing the steps (119 atoms): 712 s on 16 vCPUs (AMD EPYC).", "rev-vdW-DF2 relaxation of a slab in our DFT code (115 atoms): 109 s on 16 vCPUs (Intel Xeon).", "rev-vdW-DF2 single point on a slab in our DFT code, with a search for lower electronic states, 3 runs (115 to 119 atoms): 61 to 696 s each on 16 vCPUs (AMD EPYC, Intel Xeon).", "r²SCAN+rVV10 single point on a slab in our DFT code, with a search for lower electronic states, 2 runs (115 to 119 atoms): 171 to 625 s each on 16 vCPUs (AMD EPYC, Intel Xeon).", "optB88-vdW single point on a slab in our DFT code, with a search for lower electronic states, 2 runs (115 to 119 atoms): 71 to 266 s each on 16 vCPUs (AMD EPYC, Intel Xeon).", "RPBE single point on a slab in our DFT code, with a search for lower electronic states, 2 runs (115 to 119 atoms): 43 to 67 s each on 16 vCPUs (AMD EPYC, Intel Xeon).", "searches for saddles and their ends with a learned potential, and not DFT (119 atoms): 16 s on one shared H100.", "rev-vdW-DF2 force constants of an adsorbate by finite differences in our DFT code (119 atoms): 1,464 s on 16 vCPUs (Intel Xeon)."]}